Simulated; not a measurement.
{"formula": "Cu2Nb8O21", "space_group": "C2/m", "property": "band gap", "method": {"name": "HSE06, without phonons or spin–orbit coupling, but for the values that name the coupling", "program": "dft", "known_error": "In our tests on 25 oxides of early transition metals to which it gave 2 to 4 eV, HSE06 missed the measured gap, mostly an edge of absorption, by 0.4 eV on average, and was usually too wide."}, "notes": ["HSE06's band edges were sought on its k-mesh, at points where the ground state's bands lie at or near their edges, and where its own levels pointed to a narrower gap. So a place that symmetry doesn't fix is usually taken from those bands, and is only rough.", "Coordinates of k are in the reciprocal axes of the conventional cell.", "The remaining notes are on the crystal's structure and ground state.", "r²SCAN binds monovalent Cu in oxides too weakly against divalent Cu and the metal, by about 0.1 eV for each Cu atom in our test against measurement. So it makes Cu₂O unstable against CuO and Cu, though the real one is stable."], "values": {"band_gap_eV": 2.11, "gap_type": "indirect, but nearly direct", "valence_top_at": "zone-boundary point k = (0, 0, 0.5)", "conduction_bottom_at": "near k = (0.96, 0.27, −0.49)", "least_direct_gap_eV": 2.14, "least_direct_gap_at": "near k = (0.96, 0.27, −0.49)", "band_gap_with_spin_orbit_eV": 2.09}, "measured": ["Measured: band gap 1.65 eV (powder, UV-vis diffuse reflectance)."], "structure": {"cell": {"a": 10.574, "b": 6.433, "c": 10.192, "beta": 100.25}, "sites": [["Cu", "4g", 0, 0.2497, 0], ["Nb", "4i", 0.0015, 0, 0.6857], ["Nb", "4i", 0.2445, 0, 0.9353], ["Nb", "4i", 0.3008, 0, 0.2725], ["Nb", "4i", 0.3797, 0, 0.666], ["O", "2c", 0, 0, 0.5], ["O", "4i", 0.0508, 0, 0.8899], ["O", "4i", 0.2028, 0, 0.7248], ["O", "4i", 0.3368, 0, 0.4898], ["O", "4i", 0.4119, 0, 0.8909], ["O", "8j", 0.0461, 0.3144, 0.688], ["O", "8j", 0.1579, 0.1838, 0.3129], ["O", "8j", 0.2297, 0.3197, 0.8927]], "relaxed_in": "r²SCAN", "starting_structure": "a measured one from the Crystallography Open Database"}, "ground_state": {"method": "r²SCAN", "program": "dft", "energy_above_hull_meV_per_atom": 12, "band_gap_eV": 1.04, "magnetic_order": "none"}, "notes_on_the_results": {"notes": ["The gap with spin–orbit coupling is HSE06's, less the 0.02 eV that the coupling takes from the gap in r²SCAN on this structure."]}, "run_times": {"this_property": ["HSE06 single point with band energies (31 atoms, 50 k-points, bands at 7 k-points): 14 min on 16 vCPUs (Intel Xeon).", "r²SCAN+SOC single point with band energies (31 atoms, 30 k-points, with a search for the band edges): 29 min on 16 vCPUs (AMD EPYC).", "Together these used 11 vCPU-hours.", "Of these, the runs added for a study of the band edges with spin–orbit coupling used 7.8 vCPU-hours."]}}